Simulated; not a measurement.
{"material": "amorphous SiO₂/largely crystalline HfO₂ with an oxide layer of Mg", "family": "dipole layers between amorphous silica and largely crystalline hafnia", "design": {"dopant": "Mg", "codopant": null, "share": 50}, "added_cations_1e14_per_cm2": {"Mg": 7.26}, "method": "Learned potentials made this structure. NEP89 quenched the two films, and PET-MAD relaxed them, and then, with every mass set to 25 u, melted the middle of the stack at 5000 K, held it at 3200 K for 4.5 ps, cooled it to 1400 K in 9 ps and then to 100 K, and relaxed it. r²SCAN at 500 eV (PAW, Γ point, dipole correction) then relaxed it for up to 12 steps, towards 0.12 eV/Å. Atoms tagged 0 stayed where the potentials put them, and those tagged 2 moved as one body. A threshold shift is the vacuum step of a blank, which is the same stack with a layer of HfO₂, less this stack's.", "check_against_measurements": "This method missed its check: for six elements, differences between mean shifts were 0.32 V off, where 0.25 was allowed and predicting no change gives 0.44. That supports a large change's direction, and not its size. The other quantities are unchecked.", "limits": "There is no silicon channel, gate metal or fixed charge, and the layer was put at the interface by hand. The potentials have no explicit long-range electrostatics. PET-MAD's energies favour large dipoles more than r²SCAN's do, so it probably exaggerates differences between layers. The slab's free faces can set its gap.", "note": "This is one small glass. Its step scatters by about 0.8 V from glass to glass, so only the mean of many is a prediction. A state's shares are as the DFT code divides it among the atoms, and another division would give other shares.", "caution": "Some of these results are doubtful; see the notes after them.", "zero_of_the_shifts": "The blank only adds HfO₂ to HfO₂, which should shift nothing, yet its vacuum step lies 0.26 ± 0.05 V from that of the stack with no layer, for an unknown cause. So the zero of these shifts is unsure by about that much, and those from the blank were mostly more negative than the measured ones.", "threshold_shift_of_all_cells_V": {"mean": -0.404, "standard_error": 0.085, "cells": 128, "mean_from_the_stack_with_no_layer": -0.139}, "r2SCAN": {"vacuum_step_hafnia_less_silica_eV": 0.055, "slab_gap_eV": 3.419, "highest_filled_state_shares": {"O": 0.95, "Si": 0.0, "Hf": 0.05, "Mg": 0.0}, "lowest_empty_state_shares": {"O": 0.61, "Si": 0.27, "Hf": 0.02, "Mg": 0.1}, "threshold_shift_V": -1.031, "largest_force_left_eV_per_angstrom": 0.522, "dopants": {"Mg": {"effective_coordination_number": 4.34, "oxygen_bond_angstrom": 2.042, "share_of_its_oxygens_on_Si": 0.37, "share_of_its_oxygens_on_Hf": 0.73}}, "Si_O_Si_bridges": 44, "oxygens_on_one_Si": 8, "O_O_bonds": 0}, "structure_from_the_learned_potentials": {"cell_angstrom": [10.5, 10.5, 28.0], "elements": "O O O O O O Si O Si Si Si O O O O O Si Si Si O O O O O O Si Si Si O O O Si O O O O Si O O O O Si O O O O Si Si O O Si Si O O Si O O O O O Si Si Si Si O O O Si O O O Si O O Hf O O Hf O Hf O O O Hf O Hf O O O O Hf O Hf Hf Hf Hf O O O O O O Hf O O O Hf O Hf O O O O Hf O O Hf Hf O O O Hf O O Hf O Hf O O O Hf Hf O O O Hf Hf O O O O Hf O O O O Mg Mg O Mg O O O O Mg Mg Mg O Mg Mg", "tags": "1011100110110100010100100110001000010111100100001000111100111110010101012111221222212211122121112112112221111211222212122112211221112212211122211111111111111111", "positions_angstrom": [[8.618, 2.336, 11.776], [5.072, 6.774, 6.439], [5.89, 5.825, 9.726], [7.983, 4.897, 11.951], [1.4, 8.258, 11.808], [7.881, 7.636, 6.102], [1.552, 8.604, 6.445], [5.94, 8.389, 10.674], [4.276, 5.593, 9.763], [4.148, 9.952, 6.277], [9.512, 10.191, 14.153], [3.811, 6.941, 10.655], [2.979, 3.093, 6.347], [3.923, 1.872, 12.313], [3.766, 5.393, 8.169], [9.77, 1.144, 8.534], [4.413, 2.364, 6.578], [4.712, 7.987, 11.658], [8.202, 1.289, 8.938], [3.982, 4.18, 10.571], [1.189, 4.68, 7.928], [5.832, 3.13, 6.27], [1.878, 0.329, 12.076], [2.469, 7.542, 7.309], [9.342, 5.638, 5.381], [1.119, 6.686, 11.5], [3.461, 0.408, 11.757], [9.357, 4.074, 5.828], [6.7, 7.83, 8.294], [0.802, 9.751, 7.308], [1.22, 6.442, 9.88], [0.252, 5.694, 8.789], [4.373, 0.968, 5.73], [9.897, 6.681, 7.789], [2.63, 5.498, 5.846], [8.141, 7.009, 10.366], [3.447, 0.871, 8.731], [7.493, 3.286, 14.046], [0.517, 9.961, 9.982], [6.112, 3.124, 11.785], [10.092, 6.401, 11.938], [7.42, 2.819, 6.55], [1.883, 1.278, 8.548], [4.155, 4.255, 13.189], [0.444, 3.66, 5.74], [4.423, 2.023, 8.166], [1.805, 4.212, 6.472], [0.62, 0.262, 8.548], [7.971, 0.18, 13.883], [3.784, 10.035, 7.87], [9.432, 7.019, 6.249], [6.34, 7.835, 6.716], [4.054, 9.453, 12.25], [9.653, 4.952, 9.765], [6.676, 7.257, 9.776], [2.016, 5.706, 12.42], [8.34, 2.939, 5.142], [7.462, 1.465, 7.483], [5.169, 7.326, 12.995], [3.824, 0.482, 10.211], [4.54, 3.356, 11.88], [8.942, 5.755, 11.011], [2.883, 5.242, 13.706], [3.541, 6.37, 6.894], [8.438, 3.956, 7.226], [7.538, 0.498, 10.067], [2.795, 9.296, 5.572], [7.619, 3.382, 12.411], [5.598, 9.187, 6.152], [9.944, 10.012, 12.478], [0.24, 7.899, 5.705], [0.792, 9.733, 11.576], [7.733, 3.077, 20.84], [5.943, 2.829, 18.281], [2.569, 6.538, 18.58], [8.342, 2.633, 16.642], [7.732, 10.078, 20.841], [3.894, 1.323, 21.337], [0.905, 2.573, 16.846], [1.229, 6.572, 22.432], [7.776, 1.325, 22.797], [10.261, 6.574, 21.038], [10.26, 3.074, 21.04], [0.982, 4.534, 16.28], [2.523, 4.823, 22.808], [1.229, 3.072, 22.433], [1.943, 8.938, 15.107], [2.227, 4.129, 14.703], [5.791, 10.251, 18.212], [7.776, 4.825, 22.795], [6.483, 3.072, 22.427], [3.642, 8.423, 19.175], [9.146, 4.824, 21.325], [2.188, 2.91, 18.734], [5.096, 4.613, 17.681], [7.674, 9.903, 18.71], [0.083, 1.323, 22.853], [9.052, 4.796, 19.241], [0.955, 1.297, 18.966], [5.336, 1.322, 22.858], [3.466, 6.421, 14.565], [7.118, 5.162, 17.636], [1.229, 10.072, 22.433], [0.082, 4.824, 22.854], [2.482, 6.576, 20.851], [1.278, 8.147, 18.392], [7.804, 4.532, 15.696], [1.605, 6.449, 16.566], [4.811, 1.325, 17.505], [10.259, 10.072, 21.042], [10.393, 0.775, 14.946], [9.236, 7.21, 16.941], [5.007, 10.073, 21.045], [6.483, 6.572, 22.426], [2.524, 1.326, 22.81], [5.336, 8.322, 22.858], [7.624, 8.211, 15.9], [9.146, 1.323, 21.325], [8.73, 1.232, 19.021], [2.481, 3.077, 20.85], [7.734, 6.577, 20.84], [8.347, 6.555, 18.645], [1.362, 4.734, 18.35], [2.524, 8.325, 22.807], [3.895, 8.322, 21.336], [8.976, 8.418, 19.291], [0.551, 8.139, 16.405], [5.336, 4.823, 22.858], [7.775, 8.324, 22.795], [3.744, 4.737, 19.26], [2.107, 10.049, 18.73], [9.873, 1.279, 17.288], [0.082, 8.322, 22.855], [5.007, 3.073, 21.045], [5.551, 8.362, 15.605], [6.483, 10.072, 22.427], [9.147, 8.323, 21.325], [8.26, 10.251, 16.789], [9.743, 4.822, 15.554], [7.425, 6.429, 15.012], [5.008, 6.572, 21.044], [3.894, 4.822, 21.337], [2.481, 10.079, 20.851], [3.146, 0.095, 17.057], [9.497, 8.73, 14.875], [6.943, 7.97, 17.859], [7.272, 1.515, 15.218], [7.817, 3.193, 18.776], [3.576, 1.36, 19.234], [3.747, 8.36, 14.535], [5.329, 1.592, 15.571], [5.539, 4.571, 15.667], [3.572, 3.166, 17.103], [0.528, 10.09, 17.18], [1.703, 0.281, 15.693], [4.248, 3.202, 15.109], [5.468, 6.386, 14.708], [4.253, 6.494, 17.478], [4.997, 8.381, 17.638], [8.198, 0.502, 11.909]]}, "structure_after_r2SCAN": {"cell_angstrom": [10.5, 10.5, 28.0], "elements": "O O O O O O Si O Si Si Si O O O O O Si Si Si O O O O O O Si Si Si O O O Si O O O O Si O O O O Si O O O O Si Si O O Si Si O O Si O O O O O Si Si Si Si O O O Si O O O Si O O Hf O O Hf O Hf O O O Hf O Hf O O O O Hf O Hf Hf Hf Hf O O O O O O Hf O O O Hf O Hf O O O O Hf O O Hf Hf O O O Hf O O Hf O Hf O O O Hf Hf O O O Hf Hf O O O O Hf O O O O Mg Mg O Mg O O O O Mg Mg Mg O Mg Mg", "tags": "1011100110110100010100100110001000010111100100001000111100111110010101012111221222212211122121112112112221111211222212122112211221112212211122211111111111111111", "positions_angstrom": [[8.161, 2.056, 10.625], [5.072, 6.774, 6.439], [5.843, 5.816, 9.758], [7.957, 4.584, 11.635], [1.36, 8.16, 11.808], [7.881, 7.636, 6.102], [1.552, 8.604, 6.445], [5.962, 8.375, 10.69], [4.225, 5.608, 9.728], [4.148, 9.952, 6.277], [9.245, 9.828, 13.757], [3.74, 7.01, 10.484], [2.979, 3.093, 6.347], [3.798, 1.864, 12.319], [3.766, 5.393, 8.169], [9.77, 1.144, 8.534], [4.413, 2.364, 6.578], [4.647, 7.959, 11.549], [8.202, 1.289, 8.938], [3.791, 4.169, 10.405], [1.189, 4.68, 7.928], [5.832, 3.13, 6.27], [1.803, 0.228, 12.089], [2.469, 7.542, 7.309], [9.342, 5.638, 5.381], [1.031, 6.619, 11.459], [3.384, 0.366, 11.755], [9.357, 4.074, 5.828], [6.7, 7.83, 8.294], [0.802, 9.751, 7.308], [1.16, 6.505, 9.84], [0.252, 5.694, 8.789], [4.373, 0.968, 5.73], [9.897, 6.681, 7.789], [2.63, 5.498, 5.846], [8.114, 6.915, 10.354], [3.447, 0.871, 8.731], [7.492, 2.736, 13.346], [0.648, 9.856, 9.897], [5.896, 2.962, 11.264], [10.016, 6.263, 11.908], [7.42, 2.819, 6.55], [1.883, 1.278, 8.548], [4.17, 4.251, 12.919], [0.444, 3.66, 5.74], [4.423, 2.023, 8.166], [1.805, 4.212, 6.472], [0.62, 0.262, 8.548], [7.71, -0.243, 13.392], [3.784, 10.035, 7.87], [9.432, 7.019, 6.249], [6.34, 7.835, 6.716], [4.021, 9.416, 12.173], [9.683, 4.879, 9.697], [6.663, 7.238, 9.763], [1.95, 5.546, 12.205], [8.34, 2.939, 5.142], [7.462, 1.465, 7.483], [4.985, 7.15, 12.826], [3.798, 0.524, 10.229], [4.394, 3.297, 11.643], [8.91, 5.628, 10.919], [2.789, 5.031, 13.484], [3.541, 6.37, 6.894], [8.438, 3.956, 7.226], [7.658, -0.085, 9.529], [2.795, 9.296, 5.572], [7.445, 3.06, 11.764], [5.598, 9.187, 6.152], [9.798, 9.826, 12.142], [0.24, 7.899, 5.705], [0.769, 9.618, 11.482], [7.51, 2.632, 20.358], [5.755, 2.357, 17.819], [2.391, 6.091, 18.095], [8.132, 2.21, 16.137], [7.51, 9.633, 20.359], [3.672, 0.878, 20.855], [0.753, 2.113, 16.316], [1.006, 6.127, 21.95], [7.554, 0.88, 22.315], [10.038, 6.129, 20.556], [10.037, 2.629, 20.558], [0.774, 4.092, 15.816], [2.301, 4.378, 22.326], [1.007, 2.627, 21.951], [1.7, 8.584, 14.672], [2.121, 3.776, 14.274], [5.597, 9.803, 17.806], [7.554, 4.38, 22.313], [6.261, 2.627, 21.945], [3.437, 7.975, 18.697], [8.924, 4.378, 20.843], [2.005, 2.475, 18.265], [4.927, 4.13, 17.218], [7.489, 9.466, 18.258], [-0.14, 0.878, 22.371], [8.859, 4.338, 18.751], [0.75, 0.886, 18.477], [5.114, 0.877, 22.376], [3.31, 6.174, 14.406], [6.942, 4.713, 17.141], [1.007, 9.627, 21.951], [-0.14, 4.379, 22.372], [2.26, 6.131, 20.369], [1.105, 7.709, 17.902], [7.606, 4.041, 15.176], [1.375, 6.008, 16.098], [4.616, 0.851, 17.056], [10.036, 9.628, 20.56], [10.084, 0.415, 14.582], [9.052, 6.798, 16.475], [4.785, 9.628, 20.563], [6.26, 6.127, 21.944], [2.301, 0.881, 22.328], [5.113, 7.877, 22.376], [7.442, 7.777, 15.476], [8.924, 0.878, 20.843], [8.517, 0.797, 18.539], [2.259, 2.632, 20.368], [7.511, 6.132, 20.358], [8.172, 6.109, 18.182], [1.164, 4.283, 17.86], [2.302, 7.88, 22.325], [3.673, 7.878, 20.854], [8.798, 7.985, 18.81], [0.352, 7.719, 15.95], [5.114, 4.378, 22.376], [7.553, 7.879, 22.313], [3.543, 4.27, 18.768], [1.897, 9.618, 18.265], [9.686, 0.867, 16.83], [-0.141, 7.877, 22.373], [4.785, 2.628, 20.563], [5.402, 8.019, 15.288], [6.261, 9.627, 21.945], [8.924, 7.878, 20.843], [8.005, 9.846, 16.29], [9.541, 4.394, 15.08], [7.226, 5.988, 14.579], [4.785, 6.127, 20.562], [3.672, 4.377, 20.855], [2.259, 9.634, 20.369], [2.942, -0.356, 16.574], [9.272, 8.338, 14.395], [6.771, 7.516, 17.442], [7.073, 0.955, 14.858], [7.617, 2.753, 18.309], [3.365, 0.904, 18.745], [3.595, 8.11, 14.33], [5.136, 1.1, 15.109], [5.405, 4.042, 15.2], [3.403, 2.702, 16.621], [0.292, 9.661, 16.742], [1.459, -0.07, 15.266], [4.054, 2.71, 14.644], [5.27, 6.008, 14.42], [4.106, 6.033, 17.03], [4.847, 7.926, 17.269], [7.89, -0.036, 11.416]]}, "notes_on_the_results": {"known_limit": "The melt's height was fixed by an assumed volume for each oxide, mostly near its crystal's, so the added thickness largely repeats that input, and says little about which volumes suit a glass. Also, the blank's own HfO₂ opens about two Si–O–Si bridges a cell, and leaves about four more oxygens on one Si, so a gain in bridges against the blank needn't mean that a layer makes any. "}, "run_times": ["melt and quench of 2 cells with the learned potential PET-MAD, 64 runs (160 atoms): 1,959 to 4,689 s each on 4 vCPUs (AMD EPYC, Intel Xeon).", "r²SCAN relaxation, 128 runs (160 atoms): 95 to 532 s each on 16 vCPUs (AMD EPYC, Intel Xeon).", "HSE06 single point, 4 runs (160 atoms): 400 to 609 s each on 16 vCPUs (AMD EPYC, Intel Xeon)."]}